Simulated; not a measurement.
{"formula": "Pt3CuZn6", "space_group": "P2_1/m", "property": "electric field gradients and quadrupole couplings", "method": {"name": "r²SCAN", "program": "dft", "known_error": "These runs use's own PAW data, which differ from the ground state's."}, "notes": ["The gradients are for atoms at rest. Vzz is the tensor's principal value of largest size. A coupling is the size of eQVzz/h, for the isotope's tabulated quadrupole moment Q (Stone, IAEA, INDC(NDS)-0833, 2021). A site's number counts its element's sites in the structure's order.", "Spin–orbit coupling is left out, which can move the gradients at and beside Pt. In our tests it moved some heavy elements' by next to nothing, and Bi's in Bi₂Se₃ by over half."], "caution": "Some of these results are doubtful; see the notes after them.", "structure": {"cell": {"a": 7.167, "b": 4.406, "c": 9.319, "beta": 109.81}, "sites": [["Pt", "2e", 0.0796, 0.25, 0.2261], ["Pt", "2e", 0.3039, 0.25, 0.0254], ["Pt", "2e", 0.6782, 0.25, 0.6223], ["Cu", "2e", 0.8958, 0.25, 0.4329], ["Zn", "2e", 0.0852, 0.25, 0.7194], ["Zn", "2e", 0.2797, 0.25, 0.5256], ["Zn", "2e", 0.489, 0.25, 0.3284], ["Zn", "2e", 0.5016, 0.25, 0.8329], ["Zn", "2e", 0.6992, 0.25, 0.1379], ["Zn", "2e", 0.899, 0.25, 0.9262]], "relaxed_in": "r²SCAN", "starting_structure": "a calculated one from the Alexandria database"}, "values": {"sites": {"Pt1": {"Vzz_1e21_V_per_m2": 5.78, "asymmetry": 0.45, "Vzz_axis": "at 44° to its shortest bond (to Zn)"}, "Pt2": {"Vzz_1e21_V_per_m2": -5.92, "asymmetry": 0.45, "Vzz_axis": "along its bonds to Pt and Zn"}, "Pt3": {"Vzz_1e21_V_per_m2": 4.0, "asymmetry": 0.55, "Vzz_axis": "towards a neighbouring Zn"}, "Cu": {"Vzz_1e21_V_per_m2": -2.41, "asymmetry": 0.19, "isotope": "63Cu", "quadrupole_coupling_size_MHz": 12.8, "highest_NQR_line_MHz": 6.45}, "Zn1": {"Vzz_1e21_V_per_m2": 1.86, "asymmetry": 0.5, "isotope": "67Zn", "quadrupole_coupling_size_MHz": 5.49, "highest_NQR_line_MHz": 1.58}, "Zn2": {"Vzz_1e21_V_per_m2": 1.51, "asymmetry": 0.89, "isotope": "67Zn", "quadrupole_coupling_size_MHz": 4.44, "highest_NQR_line_MHz": 1.2}, "Zn3": {"Vzz_1e21_V_per_m2": 2.05, "asymmetry": 0.85, "isotope": "67Zn", "quadrupole_coupling_size_MHz": 6.06, "highest_NQR_line_MHz": 1.64}, "Zn4": {"Vzz_1e21_V_per_m2": -3.83, "asymmetry": 0.94, "isotope": "67Zn", "quadrupole_coupling_size_MHz": 11.3, "highest_NQR_line_MHz": 3.02}, "Zn5": {"Vzz_1e21_V_per_m2": -3.57, "asymmetry": 0.62, "isotope": "67Zn", "quadrupole_coupling_size_MHz": 10.5, "highest_NQR_line_MHz": 2.97}, "Zn6": {"Vzz_1e21_V_per_m2": 2.18, "asymmetry": 0.13, "isotope": "67Zn", "quadrupole_coupling_size_MHz": 6.44, "highest_NQR_line_MHz": 1.93}}}, "ground_state": {"method": "r²SCAN", "program": "dft", "energy_above_hull_meV_per_atom": 52, "magnetic_order": "none"}, "notes_on_the_results": {"notes": ["At Pt3, a coarser mesh of k-points changes the gradient by 7%.", "By Löwdin's projections in the DFT code, Pt1's d orbitals hold 9.35 electrons, and dxy + dx²−y² − (dxz + dyz)/2 − dz² is −0.01, with z along the axis of Vzz; Pt2's d orbitals hold 9.37 electrons, and dxy + dx²−y² − (dxz + dyz)/2 − dz² is +0.04, with z along the axis of Vzz; Pt3's d orbitals hold 9.36 electrons, and dxy + dx²−y² − (dxz + dyz)/2 − dz² is 0.00, with z along the axis of Vzz. These counts move charge from anions to cations, so they compare only between sites with like neighbours, and to about 0.03 electron. A positive imbalance makes Vzz more positive, but uneven p orbitals, which aren't counted, often outweigh it.", "The gradient at Pt1, Pt2 and Pt3 is what is left of large parts that cancel.", "At Cu, Zn1, Zn2, Zn3, Zn4, Zn5 and Zn6, a coarser mesh of k-points may change the gradient by up to a quarter, or by 0.04 × 10²¹ V/m² where it is small.", "We haven't compared a gradient at Pt1, Pt2 and Pt3 with measurement, so the known error doesn't cover it.", "Where the asymmetry is near 1, Vzz's sign and axis say little."]}, "run_times": {"this_property": ["r²SCAN single point with electric field gradients (20 atoms, 700 k-points): 91 s on 16 vCPUs (Intel Xeon).", "r²SCAN single point with electric field gradients on a coarser k-mesh as a check (20 atoms, 320 k-points): 71 s on 4 vCPUs (Intel Xeon).", "r²SCAN single point (20 atoms, 320 k-points): 54 s on 16 vCPUs (Intel Xeon).", "Together these used 43 vCPU-minutes."]}}